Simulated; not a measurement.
{"formula": "ScTi4Te8", "space_group": "R-3m", "property": "Bader charges", "method": {"name": "r²SCAN+rVV10, with Bader's analysis of the density", "program": "our DFT code", "known_error": "In our tests on over 100 crystals, our DFT code's and VASP's mean charges of an element differed by 0.01 e in the median, and by about 0.3 e at most, in perchlorates, where our DFT code's match a calculation with all the electrons."}, "notes": ["Sites are numbered by element in the order of the structure's list, and are given only where an element's atoms differ by 0.05 e or more.", "A Bader charge is not an oxidation state: in a salt it's usually smaller, and in an alloy it also counts how the atoms share the space.", "Our own script averages the atoms' charges, and gives any maximum of the density on a bond between two like atoms of a non-metal or metalloid to those atoms.", "Electrons between the atoms, as in an electride, count as an atom's unless the density has a maximum there.", "The values leave out spin–orbit coupling.", "The remaining notes are on the crystal's structure and ground state.", "r²SCAN+rVV10 can give a metal moments that are too large, or that the real one lacks, and can choose the wrong order."], "values": {"mean_charges_e": {"Sc": 1.64, "Ti": 1.45, "Te": -0.93}, "charges_of_unlike_sites_e": {"Te1": -0.83, "Te2": -0.96}, "mean_basin_volumes_Å3": {"Sc": 11.6, "Ti": 11.5, "Te": 37.2}}, "structure": {"cell": {"a": 7.782, "c": 20.295}, "sites": [["Sc", "3a", 0, 0, 0], ["Ti", "3b", 0, 0, 0.5], ["Ti", "9d", 0.5, 0, 0.5], ["Te", "6c", 0, 0, 0.2478], ["Te", "18h", 0.1637, 0.8363, 0.5825]], "relaxed_in": "r²SCAN+rVV10", "starting_structure": "a calculated one from the Alexandria database"}, "ground_state": {"method": "r²SCAN+rVV10", "program": "our DFT code", "energy_above_hull_meV_per_atom": 49, "magnetic_order": "antiferromagnetic"}, "run_times": {"this_property": ["Our DFT code, r²SCAN+rVV10 single point with Bader charges (26 atoms, 200 k-points, spin-polarised): 88 s on 16 vCPUs (AMD EPYC)."]}}